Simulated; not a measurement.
{"formula": "BaSrCu2O4", "space_group": "P4/mmm", "property": "Bader charges", "method": {"name": "r²SCAN+U (U = 3 eV on Cu), with Bader's analysis of the density", "program": "our DFT code", "known_error": "In our tests on over 100 crystals, our DFT code's and VASP's mean charges of an element differed by 0.01 e in the median, and by about 0.3 e at most, in perchlorates, where our DFT code's match a calculation with all the electrons."}, "notes": ["A Bader charge is not an oxidation state: in a salt it's usually smaller, and in an alloy it also counts how the atoms share the space.", "Our own script averages the atoms' charges, and gives any maximum of the density on a bond between two like atoms of a non-metal or metalloid to those atoms.", "The remaining notes are on the crystal's structure and ground state.", "In our tests on ten oxides and oxychlorides of divalent Cu, the gap in r²SCAN with a U missed measured ones by 0.4 eV on average, and was from 1.0 too narrow to 0.4 too wide.", "r²SCAN+U can choose the wrong magnetic order, or give one to a crystal that really has none."], "values": {"mean_charges_e": {"Ba": 1.53, "Sr": 1.58, "Cu": 0.99, "O": -1.27}, "mean_basin_volumes_Å3": {"Ba": 22.3, "Sr": 15.3, "Cu": 12.3, "O": 12.7}}, "structure": {"cell": {"a": 3.953, "c": 7.239}, "sites": [["Ba", "1a", 0, 0, 0], ["Sr", "1b", 0, 0, 0.5], ["Cu", "2h", 0.5, 0.5, 0.2698], ["O", "4i", 0, 0.5, 0.266]], "relaxed_in": "r²SCAN+U (U = 3 eV on Cu)", "starting_structure": "a calculated one from the Materials Project"}, "ground_state": {"method": "r²SCAN+U", "program": "our DFT code", "energy_above_hull_meV_per_atom": 37, "magnetic_order": "antiferromagnetic"}, "run_times": {"this_property": ["Our DFT code, r²SCAN+U single point with Bader charges (16 atoms, 245 k-points, spin-polarised): 35 s on 16 vCPUs (Intel Xeon)."]}}